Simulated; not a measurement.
{"formula": "AuSn3Se4", "space_group": "I4/mmm", "property": "electric field gradients and quadrupole couplings", "method": {"name": "r²SCAN+rVV10", "program": "dft", "known_error": "In our tests on 74 crystals, 83 quadrupole couplings of various elements lay typically 10% from the measured ones, and within 25% four times in five, though small ones can be far off."}, "notes": ["Spin–orbit coupling is left out, which can move the gradients at and beside Au and Sn. In our tests it moved some heavy elements' by next to nothing, and Bi's in Bi₂Se₃ by over half."], "caution": "Some of these results are doubtful; see the notes after them.", "structure": {"cell": {"a": 5.824, "c": 11.578}, "sites": [["Au", "2a", 0, 0, 0], ["Sn", "2b", 0, 0, 0.5], ["Sn", "4d", 0, 0.5, 0.25], ["Se", "4c", 0, 0.5, 0], ["Se", "4e", 0, 0, 0.2432]], "relaxed_in": "r²SCAN+rVV10", "starting_structure": "a calculated one from the Alexandria database"}, "values": {"sites": null}, "ground_state": {"method": "r²SCAN+rVV10", "program": "dft", "energy_above_hull_meV_per_atom": 117, "magnetic_order": "none"}, "notes_on_the_results": {"notes": ["The gradients are for atoms at rest. Vzz is the tensor's principal value of largest size, in 10²¹ V/m², and η its asymmetry. C_Q is the size of eQVzz/h, for ¹⁹⁷Au, which has spin 3/2 and Q = +547 mb (Stone, IAEA, INDC(NDS)-0833, 2021). A site's number counts its element's sites in the structure's order. None is given as a value, since a gradient at Au didn't settle.", "The gradient at Au didn't settle, since its Vzz of about −1.20 changes by 0.36 on a coarser mesh of k-points.", "Vzz at other sites: Sn1 −1.13, Sn2 −2.00, Se1 −0.04, Se2 +2.54. Vzz at Se1 is unsure, since it changes much with the k-points.", "At another element's site that isn't called unsure, a coarser mesh of k-points may change the gradient by up to a quarter, or by 0.04 × 10²¹ V/m² where it is small."]}, "run_times": {"this_property": ["r²SCAN+rVV10 single point with electric field gradients, 2 runs (8 atoms, 800 eV cutoff): 19 s (972 k-points) and 22 s (2,025 k-points) on 16 vCPUs (AMD EPYC)."]}}